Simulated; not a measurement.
{"formula": "BaSr2In2O6", "space_group": "I4mm", "property": "second-order optical susceptibility", "method": {"name": "r²SCAN perturbation theory to third order, for the electrons at low frequency with the ions held", "program": "The DFT code, with our own scripts for the figures over directions", "known_error": "In our tests on CdTe, ZnGeP₂, GaAs and ZnO, whose gaps in r²SCAN are under 1.5 eV, the largest entries were 1.2, 1.2, 1.35 and 3.2 times those measured with infrared light (ZnO's by Zu et al., arXiv:2304.14532), and a smaller entry was far rougher."}, "notes": ["The response has local fields but no excitons, and keeps r²SCAN's own gap, which is about 1.4 eV on its k-mesh, though a mesh can miss the band edges.", "d is half of χ⁽²⁾, in Voigt's notation with x, y and z along a, b and c. Symmetry, and Kleinman's at low frequency, gives the entries that aren't listed, and all change sign in the inverted crystal.", "A powder's d is Kurtz and Perry's root mean square over orientations, which ignores phase matching. The largest d is a size, without its sign.", "Miller's ratio is the powder's d over the cube of the mean linear susceptibility.", "The remaining notes are on the crystal's structure and ground state.", "The gap of an oxide of Zn, Cd, In or tetravalent Sn in r²SCAN is often half the real one."], "caution": "Some of these results are doubtful; see the notes after them.", "structure": {"cell": {"a": 4.143, "c": 20.713}, "sites": [["Ba", "2a", 0, 0, 0], ["Sr", "2a", 0, 0, 0.1837], ["Sr", "2a", 0, 0, 0.3643], ["In", "2a", 0, 0, 0.5843], ["In", "2a", 0, 0, 0.7811], ["O", "2a", 0, 0, 0.4827], ["O", "2a", 0, 0, 0.8807], ["O", "4b", 0, 0.5, 0.1057], ["O", "4b", 0, 0.5, 0.2637]], "relaxed_in": "r²SCAN", "starting_structure": "a calculated one from the Materials Project"}, "values": {"powder_d_pm_per_V": 0.78, "largest_d_with_pump_and_harmonic_polarised_alike_pm_per_V": 0.94, "light_polarised_for_that_d": "at θ = 43° from z, at any φ", "d_pm_per_V": {"d33": 0.72, "d31": 0.65}, "refractive_indices_for_light_polarised": {"across c": 2.031, "along c": 1.962}, "miller_ratio_pm_per_V": 0.028}, "ground_state": {"method": "r²SCAN", "program": "dft", "energy_above_hull_meV_per_atom": 46, "magnetic_order": "none"}, "notes_on_the_results": {"notes": ["A vibration at Γ is imaginary, at 55i cm⁻¹, so in r²SCAN the crystal would distort, unless zero-point motion or heat holds it. The values are for the structure as it stands."]}, "run_times": {"this_property": ["r²SCAN DFPT Raman tensors and χ⁽²⁾ with their ground state (11 atoms, 64 k-points, 432-point k-mesh for the density and further k-points of its own for the field's response): 3.3 min on 16 vCPUs (Intel Xeon)."]}}